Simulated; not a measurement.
{"formula": "Ba2Cr2Ti4O13", "space_group": "C2/m", "property": "effective masses", "method": {"name": "r²SCAN+U without spin–orbit coupling or phonons, as the bare bands' conductivity masses, averaged over each edge's carriers at 300 K", "program": "The DFT code and BoltzTraP2 26.3.1"}, "notes": ["A carrier's mass is the harmonic mean over directions.", "The distance to the next band is the least at one k-point, among the states within 0.1 eV of the edge.", "The moments are held in their order, which a real crystal may have lost at 300 K. Another order, even of nearly the same energy, can halve or double a heavy mass.", "Values are capped at 50 mₑ. A heavier mass is only rough, and the interpolation's noise can make it far too light.", "These masses can depend strongly on the U, and with the same U two codes differed by a quarter in one of our tests. Real carriers in such a crystal may hop as small polarons, which are left out.", "The remaining notes are on the crystal's structure and ground state.", "In our tests on oxides, the gap in r²SCAN with a U missed measured ones by 0.5 eV on average, and was about as often too wide as too narrow.", "r²SCAN+U can choose the wrong magnetic order, or give one to a crystal that really has none."], "caution": "Some of these results are doubtful; see the notes after them.", "structure": {"cell": {"a": 14.934, "b": 3.912, "c": 9.143, "beta": 98.17}, "sites": [["Ba", "4i", 0.4472, 0, 0.228], ["Cr", "4i", 0.2437, 0, 0.7592], ["Ti", "4i", 0.1245, 0, 0.0876], ["Ti", "4i", 0.1665, 0, 0.4364], ["O", "2a", 0, 0, 0], ["O", "4i", 0.0686, 0, 0.3009], ["O", "4i", 0.1297, 0, 0.6176], ["O", "4i", 0.1697, 0, 0.9169], ["O", "4i", 0.2385, 0, 0.2441], ["O", "4i", 0.3009, 0, 0.5715], ["O", "4i", 0.3666, 0, 0.8841]], "relaxed_in": "r²SCAN+U (U = 1 eV on Cr and 1.4 eV on Ti)", "starting_structure": "a calculated one from the Materials Project"}, "values": {"electron_mass_mₑ": 6.8, "electron_masses_by_direction_mₑ": {"along b": 2.4, "at 3° from a": "over 50", "at 3° from the normal to the ab plane": "over 50"}, "electron_density_of_states_mass_mₑ": 9.2, "effective_density_of_conduction_states_at_300_K_per_cm3": 7e+20, "distance_to_the_next_conduction_band_of_its_spin_eV": 0.34, "hole_mass_mₑ": 21, "hole_masses_by_direction_mₑ": {"along c": 9.7, "normal to the bc plane": 45, "along b": "over 50"}, "hole_density_of_states_mass_mₑ": 17, "effective_density_of_valence_states_at_300_K_per_cm3": 1.7e+21, "distance_to_the_next_valence_band_of_its_spin_eV": 0.0}, "ground_state": {"method": "r²SCAN+U", "program": "dft", "energy_above_hull_meV_per_atom": 1, "magnetic_order": "antiferromagnetic"}, "notes_on_the_results": {"notes": ["Electrons: 2.36 mₑ along b, 65 at 3° from a and 780 at 3° from the normal to the ab plane, with a harmonic mean of 6.81. Their density-of-states mass, with all bands and valleys, is 9.21 mₑ. At the edge's own wavevector, the next band of its spin lies 0.54 eV higher. Among the states within 0.1 eV of the edge, that vertical distance falls to about 0.34 eV.", "Holes: 9.73 mₑ along c, 44.7 normal to the bc plane and 64 along b, with a harmonic mean of 21.3. Their density-of-states mass, with all bands and valleys, is 16.6 mₑ. At the edge's own wavevector, the next band of its spin lies 0.06 eV lower. Among the states within 0.1 eV of the edge, that vertical distance falls to zero.", "The magnetic cell is twice as large as the crystal's primitive cell. That folds the bands, so the next band can be the same one, brought from another wavevector."], "on_the_method": {"known_error": "We have no test on magnets or on bands as narrow as its electrons' and holes', whose masses depend strongly on the functional and the U, and whose real carriers often hop as small polarons."}}, "run_times": {"this_property": ["r²SCAN+U single point with band energies, 7 runs (42 atoms, 72 k-points, spin-polarised): from 98 s (bands at 40 k-points) to 4.6 min (bands at 301 k-points) on 16 vCPUs (AMD EPYC), summing to 20 min.", "BoltzTraP2, band interpolation and Boltzmann transport (42 atoms, 16 bands, 362 irreducible k-points): 10 s on 4 vCPUs (AMD EPYC).", "Together these used 5.4 vCPU-hours."]}}